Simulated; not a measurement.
{"material": "amorphous SiO₂/largely crystalline HfO₂ with an oxide layer of 75% Th and 25% Mg", "family": "dipole layers between amorphous silica and largely crystalline hafnia", "design": {"dopant": "Th", "codopant": "Mg", "share": 25}, "added_cations_1e14_per_cm2": {"Mg": 1.81, "Th": 5.44}, "method": "Learned potentials made this structure. NEP89 quenched the two films, and PET-MAD relaxed them, and then, with every mass set to 25 u, melted the middle of the stack at 5000 K, held it at 3200 K for 4.5 ps, cooled it to 1400 K in 9 ps and then to 100 K, and relaxed it. r²SCAN at 500 eV (PAW, Γ point, dipole correction) then relaxed it for up to 12 steps, towards 0.12 eV/Å. Atoms tagged 0 stayed where the potentials put them, and those tagged 2 moved as one body. The undoped stacks' and crystalline oxides' values were calculated beforehand in the DFT code, with the same PAW files. A threshold shift is the vacuum step of a blank, which is the same stack with a layer of HfO₂, less this stack's.", "check_against_measurements": "This method missed its check: for six elements, differences between mean shifts were 0.32 V off, where 0.25 was allowed and predicting no change gives 0.44. That supports a large change's direction, and not its size. The other quantities are unchecked. No measured shift was compared for Th.", "limits": "There is no silicon channel, gate metal or fixed charge, and the layer was put at the interface by hand. The potentials have no explicit long-range electrostatics. PET-MAD's energies favour large dipoles more than r²SCAN's do, so it probably exaggerates differences between layers. The slab's free faces can set its gap. The melt's height is fixed by an assumed volume for each oxide, which the added thickness mostly repeats.", "note": "This is one small glass. Its step scatters from glass to glass by 0.6 to 1.2 V, depending on the layer, so only the mean of many is a prediction. A state's shares are as the DFT code divides it among the atoms, and another division would give other shares.", "zero_of_the_shifts": "The blank only adds HfO₂ to HfO₂, which should shift nothing, yet its vacuum step lies 0.26 ± 0.05 V from that of the stack with no layer, for an unknown cause. So the zero of these shifts is unsure by about that much, and those from the blank were mostly more negative than the measured ones.", "threshold_shift_of_all_cells_V": {"mean": -0.426, "standard_error": 0.066, "cells": 126, "mean_from_the_stack_with_no_layer": -0.151}, "r2SCAN": {"vacuum_step_hafnia_less_silica_eV": -0.91, "slab_gap_eV": 4.201, "highest_filled_state_shares": {"O": 0.94, "Si": 0.0, "Hf": 0.04, "Th": 0.01, "Mg": 0.02}, "lowest_empty_state_shares": {"O": 0.48, "Si": 0.02, "Hf": 0.1, "Th": 0.39, "Mg": 0.0}, "threshold_shift_V": -0.683, "largest_force_left_eV_per_angstrom": 0.056, "dopants": {"Mg": {"effective_coordination_number": 4.78, "oxygen_bond_angstrom": 2.016, "share_of_its_oxygens_on_Si": 0.0, "share_of_its_oxygens_on_Hf": 1.0}, "Th": {"effective_coordination_number": 5.58, "oxygen_bond_angstrom": 2.334, "share_of_its_oxygens_on_Si": 0.3, "share_of_its_oxygens_on_Hf": 0.74}}, "Si_O_Si_bridges": 41, "oxygens_on_one_Si": 14, "O_O_bonds": 0}, "structure_from_the_learned_potentials": {"cell_angstrom": [10.5, 10.5, 29.0], "elements": "O O O Si O O Si O O Si Si Si O O Si Si O Si O Si O Si Si Si O O Si O Si O O O Si Si O O Si O O Si O O Si O O O O O O O O O O Si O Si Si O O Si O O O O O O O O Si O O O O O O O Hf Hf Hf Hf Hf Hf O Hf O Hf O O O O Hf O Hf O O O Hf O O Hf O O O O O O Hf Hf O O O O Hf Hf O O O O O O O O O O Hf O O O O O Hf Hf Hf Hf O Hf O Hf O O O O O Hf O Th O O O O Th Mg O O O O Th Th Mg O O O O Th O Th", "tags": "1001000010000011101111011111001000101000010000101111001100011000011101012112222121111112122211222211221111112121212121112122212122112222121212211111111111111111111111", "positions_angstrom": [[4.158, 10.266, 11.62], [1.394, 6.51, 7.313], [8.62, 4.161, 5.056], [0.506, 6.366, 10.793], [8.257, 10.079, 8.596], [5.277, 7.773, 5.528], [3.845, 8.242, 6.096], [9.301, 0.424, 6.494], [5.094, 8.538, 9.854], [4.896, 7.31, 8.806], [1.675, 0.043, 8.682], [8.517, 4.153, 8.184], [9.757, 8.275, 7.227], [2.667, 0.768, 7.645], [8.541, 10.164, 10.195], [7.246, 2.299, 10.913], [6.228, 1.696, 12.02], [6.628, 7.547, 6.382], [4.41, 6.064, 9.758], [3.356, 1.032, 10.933], [4.101, 1.944, 9.817], [7.645, 6.412, 15.684], [4.367, 3.67, 6.099], [4.551, 8.732, 11.343], [10.041, 9.661, 10.667], [10.013, 5.21, 11.326], [8.408, 5.09, 11.085], [0.57, 7.533, 11.941], [2.022, 5.938, 5.931], [6.277, 7.185, 7.949], [3.314, 7.627, 11.568], [3.202, 4.806, 5.964], [3.911, 0.792, 6.634], [8.727, 9.536, 7.145], [6.503, 2.598, 9.492], [3.847, 7.892, 7.7], [0.031, 9.06, 12.116], [3.892, 2.138, 5.676], [4.679, 3.568, 7.688], [0.535, 7.675, 8.034], [0.061, 2.708, 6.225], [7.867, 3.646, 11.58], [7.195, 4.681, 5.726], [7.486, 8.92, 6.314], [1.434, 8.998, 8.278], [0.747, 5.16, 5.214], [8.482, 6.202, 18.788], [3.81, 9.864, 5.853], [10.493, 7.054, 9.429], [8.437, 1.211, 10.722], [5.403, 8.276, 12.635], [2.897, 1.968, 12.146], [7.202, 4.192, 7.264], [10.064, 4.243, 5.876], [7.728, 6.371, 11.783], [3.425, 5.997, 11.105], [5.148, 2.332, 8.617], [7.341, 6.294, 5.665], [0.371, 0.977, 8.48], [6.428, 1.399, 13.612], [2.168, 0.211, 10.189], [2.702, 7.331, 5.341], [9.688, 4.899, 7.327], [8.979, 2.593, 8.301], [5.714, 4.137, 5.248], [1.935, 5.684, 10.553], [3.724, 5.031, 12.352], [8.21, 5.025, 9.484], [9.943, 1.676, 7.349], [2.277, 4.433, 15.622], [5.21, 1.019, 7.63], [7.461, 9.279, 10.971], [10.043, 0.878, 23.944], [4.732, 4.72, 18.218], [3.047, 1.963, 19.825], [1.294, 3.271, 21.928], [3.047, 4.688, 22.409], [1.294, 2.026, 23.516], [8.3, 7.27, 23.519], [7.669, 2.875, 16.11], [6.546, 4.69, 22.409], [8.138, 3.133, 19.85], [6.664, 10.309, 13.935], [8.499, 8.014, 19.838], [6.363, 7.232, 19.716], [1.085, 2.972, 16.487], [1.225, 4.368, 18.084], [8.305, 8.52, 21.936], [10.025, 10.204, 15.957], [1.296, 5.799, 22.129], [10.047, 9.935, 22.422], [1.298, 8.52, 21.936], [1.452, 3.2, 19.808], [4.075, 9.741, 15.416], [10.05, 8.567, 23.898], [3.045, 8.569, 23.892], [8.295, 2.024, 23.514], [3.044, 3.321, 23.884], [2.996, 4.449, 20.278], [6.597, 5.644, 18.49], [10.044, 3.32, 23.889], [4.795, 0.55, 22.125], [10.132, 9.655, 20.296], [7.507, 3.744, 17.981], [6.593, 9.741, 20.266], [9.201, 9.123, 13.084], [4.81, 8.505, 19.84], [10.347, 8.306, 16.709], [4.797, 5.803, 22.121], [7.466, 4.815, 15.462], [6.543, 3.32, 23.88], [8.542, 1.395, 18.996], [3.044, 9.937, 22.418], [7.414, 8.152, 12.601], [3.05, 6.126, 23.937], [3.286, 7.356, 19.157], [8.298, 0.547, 22.13], [10.018, 4.063, 20.169], [10.271, 7.104, 20.27], [3.046, 9.67, 20.236], [3.045, 0.88, 23.94], [5.167, 9.599, 18.106], [1.293, 0.548, 22.131], [4.793, 3.277, 21.925], [6.545, 9.938, 22.417], [6.527, 4.52, 20.279], [6.547, 6.127, 23.936], [1.151, 9.552, 18.097], [8.301, 3.271, 21.928], [8.298, 5.8, 22.125], [6.613, 0.663, 18.769], [4.719, 3.221, 19.734], [4.794, 2.026, 23.51], [4.798, 7.273, 23.515], [10.046, 6.125, 23.941], [10.047, 4.686, 22.413], [4.97, 1.788, 18.249], [1.297, 7.272, 23.52], [1.043, 2.351, 14.388], [6.548, 8.569, 23.889], [0.908, 7.044, 17.987], [4.796, 8.525, 21.933], [6.543, 0.88, 23.938], [1.306, 8.344, 19.758], [5.242, 2.192, 14.391], [2.926, 5.975, 17.28], [6.563, 6.91, 16.852], [9.161, 6.841, 16.042], [8.777, 8.998, 18.108], [7.852, 2.052, 14.161], [9.96, 0.845, 14.21], [10.31, 5.651, 18.903], [6.419, 2.044, 20.222], [2.709, 1.862, 16.304], [3.878, 6.944, 15.522], [7.0, 0.883, 16.689], [3.04, 0.52, 17.999], [6.116, 9.286, 15.916], [10.027, 0.22, 18.565], [7.174, 7.503, 14.545], [9.577, 2.583, 16.142], [1.29, 7.979, 15.374], [0.9, 1.808, 18.327], [2.947, 8.325, 14.138], [1.091, 9.916, 12.991], [3.247, 3.21, 13.877]]}, "structure_after_r2SCAN": {"cell_angstrom": [10.5, 10.5, 29.0], "elements": "O O O Si O O Si O O Si Si Si O O Si Si O Si O Si O Si Si Si O O Si O Si O O O Si Si O O Si O O Si O O Si O O O O O O O O O O Si O Si Si O O Si O O O O O O O O Si O O O O O O O Hf Hf Hf Hf Hf Hf O Hf O Hf O O O O Hf O Hf O O O Hf O O Hf O O O O O O Hf Hf O O O O Hf Hf O O O O O O O O O O Hf O O O O O Hf Hf Hf Hf O Hf O Hf O O O O O Hf O Th O O O O Th Mg O O O O Th Th Mg O O O O Th O Th", "tags": "1001000010000011101111011111001000101000010000101111001100011000011101012112222121111112122211222211221111112121212121112122212122112222121212211111111111111111111111", "positions_angstrom": [[4.15, 10.259, 11.622], [1.394, 6.51, 7.313], [8.62, 4.161, 5.056], [0.51, 6.363, 10.796], [8.257, 10.079, 8.596], [5.277, 7.773, 5.528], [3.845, 8.242, 6.096], [9.301, 0.424, 6.494], [5.11, 8.555, 9.829], [4.896, 7.31, 8.806], [1.675, 0.043, 8.682], [8.517, 4.153, 8.184], [9.757, 8.275, 7.227], [2.667, 0.768, 7.645], [8.542, 10.235, 10.182], [7.239, 2.346, 10.903], [6.217, 1.735, 12.001], [6.628, 7.547, 6.382], [4.41, 6.076, 9.753], [3.368, 1.05, 10.943], [4.108, 1.948, 9.815], [7.844, 6.501, 15.541], [4.367, 3.67, 6.099], [4.575, 8.74, 11.316], [10.043, 9.703, 10.624], [10.017, 5.204, 11.321], [8.411, 5.132, 11.063], [0.554, 7.558, 11.911], [2.022, 5.938, 5.931], [6.277, 7.185, 7.949], [3.32, 7.664, 11.544], [3.202, 4.806, 5.964], [3.911, 0.792, 6.634], [8.727, 9.536, 7.145], [6.507, 2.616, 9.472], [3.847, 7.892, 7.7], [0.03, 9.087, 12.064], [3.892, 2.138, 5.676], [4.679, 3.568, 7.688], [0.535, 7.675, 8.034], [0.061, 2.708, 6.225], [7.821, 3.711, 11.568], [7.195, 4.681, 5.726], [7.486, 8.92, 6.314], [1.434, 8.998, 8.278], [0.747, 5.16, 5.214], [8.642, 6.301, 18.659], [3.81, 9.864, 5.853], [10.505, 7.036, 9.421], [8.461, 1.287, 10.705], [5.426, 8.286, 12.603], [2.971, 1.972, 12.178], [7.202, 4.192, 7.264], [10.064, 4.243, 5.876], [7.764, 6.456, 11.7], [3.445, 6.031, 11.11], [5.148, 2.332, 8.617], [7.341, 6.294, 5.665], [0.371, 0.977, 8.48], [6.53, 1.443, 13.584], [2.173, 0.24, 10.188], [2.702, 7.331, 5.341], [9.688, 4.899, 7.327], [8.979, 2.593, 8.301], [5.714, 4.137, 5.248], [1.949, 5.689, 10.596], [3.831, 5.083, 12.332], [8.216, 5.044, 9.464], [9.943, 1.676, 7.349], [2.435, 4.717, 15.432], [5.21, 1.019, 7.63], [7.424, 9.398, 10.946], [10.231, 1.022, 23.756], [4.871, 4.9, 18.014], [3.215, 2.122, 19.592], [1.482, 3.416, 21.74], [3.234, 4.833, 22.221], [1.482, 2.17, 23.327], [8.488, 7.415, 23.331], [7.741, 2.941, 15.938], [6.734, 4.834, 22.22], [8.318, 3.266, 19.661], [6.585, 10.345, 13.869], [8.644, 8.136, 19.659], [6.509, 7.368, 19.528], [1.185, 3.23, 16.333], [1.421, 4.594, 17.912], [8.493, 8.664, 21.748], [10.449, 10.248, 15.67], [1.483, 5.943, 21.94], [10.234, 10.079, 22.234], [1.485, 8.665, 21.747], [1.647, 3.377, 19.621], [3.94, 10.137, 15.377], [10.238, 8.711, 23.71], [3.233, 8.713, 23.704], [8.483, 2.168, 23.326], [3.231, 3.466, 23.696], [3.179, 4.603, 20.102], [6.741, 5.758, 18.333], [10.232, 3.464, 23.701], [4.982, 0.695, 21.937], [10.349, 9.85, 20.107], [7.64, 3.84, 17.789], [6.792, 9.868, 20.051], [9.224, 9.192, 13.028], [4.972, 8.66, 19.667], [10.533, 8.41, 16.563], [4.985, 5.947, 21.932], [7.63, 4.919, 15.288], [6.731, 3.464, 23.691], [8.731, 1.525, 18.836], [3.231, 10.081, 22.23], [7.444, 8.222, 12.532], [3.238, 6.27, 23.749], [3.486, 7.542, 18.898], [8.485, 0.691, 21.941], [10.204, 4.204, 19.991], [10.417, 7.287, 20.144], [3.224, 9.817, 20.064], [3.233, 1.025, 23.752], [5.282, 9.768, 17.932], [1.481, 0.693, 21.942], [4.98, 3.421, 21.737], [6.733, 10.082, 22.229], [6.697, 4.652, 20.098], [6.735, 6.271, 23.748], [1.373, 9.734, 17.906], [8.489, 3.416, 21.739], [8.486, 5.944, 21.937], [6.788, 0.817, 18.563], [4.89, 3.373, 19.525], [4.982, 2.171, 23.321], [4.986, 7.417, 23.327], [10.234, 6.269, 23.753], [10.235, 4.831, 22.225], [5.15, 1.96, 18.029], [1.485, 7.416, 23.332], [1.191, 2.608, 14.257], [6.736, 8.713, 23.701], [1.058, 7.221, 17.907], [4.984, 8.669, 21.745], [6.731, 1.024, 23.75], [1.462, 8.545, 19.6], [5.549, 2.397, 14.465], [3.049, 6.264, 17.029], [6.798, 7.021, 16.724], [9.365, 6.945, 15.852], [9.055, 9.086, 17.924], [8.027, 2.02, 13.978], [10.15, 1.063, 14.055], [10.481, 5.822, 18.8], [6.593, 2.188, 20.022], [2.873, 2.216, 16.126], [4.313, 7.539, 15.472], [7.203, 0.974, 16.536], [3.209, 0.717, 17.734], [5.991, 9.217, 15.782], [10.232, 0.389, 18.376], [7.31, 7.585, 14.435], [9.692, 2.683, 15.944], [1.619, 7.769, 15.409], [1.053, 2.014, 18.088], [2.959, 8.674, 14.058], [1.155, 9.932, 12.881], [3.424, 3.304, 13.881]]}, "run_times": ["melt and quench of 2 cells with the learned potential PET-MAD, 64 runs (166 atoms): 3,061 to 6,061 s each on 4 vCPUs (AMD EPYC, Intel Xeon).", "r²SCAN relaxation, 127 runs (166 atoms): 162 to 914 s each on 16 vCPUs (AMD EPYC, Intel Xeon).", "HSE06 single point, 4 runs (166 atoms): 492 to 948 s each on 16 vCPUs (AMD EPYC, Intel Xeon)."]}